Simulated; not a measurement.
{"formula": "SrCaPtAg", "space_group": "F-43m", "property": "relaxed structure and formation energy", "method": {"name": "r²SCAN", "program": "our DFT code", "known_error": "On alloys and other crystals with few anions or none in our tests, it missed measured formation enthalpies by 0.05 eV per atom and volumes by 1.5% on average. Its competing phases and elements may have used any of our builds. Put on one zero, their energies agreed within 0.13 meV per atom in nine of ten, but about one magnetic run in fifty ended in another state."}, "notes": ["A learned potential took the relaxation's first steps, and DFT finished it. No distortion of lower symmetry was looked for, except any that an order of spins or orbitals brings, so the crystal may be unstable against one.", "The values with spin–orbit coupling rest on a further run, with no atom moved. All the others leave it out. In our tests on six compounds, our DFT code and VASP differed by 0.01 eV per atom on average in the coupling's effect on the formation energy.", "The hull is built from a list of measured and predicted phases of these elements, in the same method. Most of those were relaxed by a learned potential and then loosely by DFT, which in a few left the potential's cell as it was.", "In our tests the cohesive energies of 22 transition metals missed by 0.4 eV per atom on average, and a compound carries its elements' errors in proportion.", "The states at the Fermi level are averaged over about 0.1 eV.", "The formation energy is relative to fcc Sr (ferromagnetic in r²SCAN, unlike the real metal; the moments lower that metal by about 8 meV per Sr atom), fcc Ca, fcc Pt and fcc Ag.", "Our list of phases has no other structure of this formula, so none was compared."], "structure": {"cell": {"a": 7.326}, "sites": [["Sr", "4a", 0, 0, 0], ["Ca", "4b", 0.5, 0.5, 0.5], ["Pt", "4c", 0.25, 0.25, 0.25], ["Ag", "4d", 0.75, 0.75, 0.75]], "relaxed_in": "r²SCAN", "before_relaxation": {"source": "a calculated one from the Alexandria database", "space_group": "F-43m", "cell": {"a": 7.387}, "sites": [["Sr", "4a", 0, 0, 0], ["Ca", "4b", 0.5, 0.5, 0.5], ["Pt", "4c", 0.25, 0.25, 0.25], ["Ag", "4d", 0.75, 0.75, 0.75]]}}, "values": {"formation_energy_eV_per_atom": -0.562, "energy_above_hull_meV_per_atom": 97, "cohesive_energy_eV_per_atom": 3.67, "band_gap_eV": 0.0, "states_at_fermi_level_per_eV_per_atom": 0.56, "unenhanced_sommerfeld_coefficient_mJ_per_K2_per_mol_of_atoms": 1.31, "density_g_per_cm3": 7.28, "volume_Å3_per_atom": 24.57, "magnetic_order": "none", "formation_energy_with_spin_orbit_eV_per_atom": -0.53, "band_gap_with_spin_orbit_eV": 0.0, "states_at_fermi_level_with_spin_orbit_per_eV_per_atom": 0.56, "dimensions_of_bonding": 3, "is_polar": false, "nearest_neighbours_Å": {"Ca–Pt": 3.17, "Sr–Ag": 3.17, "Sr–Pt": 3.17}, "neighbours": {"Sr": "4 Pt at 3.17 Å, 4 Ag at 3.17 Å and 6 Ca at 3.66 Å", "Ca": "4 Pt at 3.17 Å, 4 Ag at 3.17 Å and 6 Sr at 3.66 Å", "Pt": "4 Sr at 3.17 Å, 4 Ca at 3.17 Å and 6 Ag at 3.66 Å", "Ag": "4 Sr at 3.17 Å, 4 Ca at 3.17 Å and 6 Pt at 3.66 Å"}, "lowest_mixture_of_other_formulas": [{"formula": "Sr2Ca3Pt4", "space_group": "P2_1/c", "share_of_atoms": 0.375, "formation_energy_eV_per_atom": -0.931, "structure_is_from": "Alexandria"}, {"formula": "SrAg2", "space_group": "Imma", "share_of_atoms": 0.25, "formation_energy_eV_per_atom": -0.287, "structure_is_from": "the Materials Project"}, {"formula": "Ca3Pt2", "space_group": "R-3", "share_of_atoms": 0.208, "formation_energy_eV_per_atom": -0.911, "structure_is_from": "the Materials Project"}, {"formula": "SrAg", "space_group": "Pnma", "share_of_atoms": 0.167, "formation_energy_eV_per_atom": -0.289, "structure_is_from": "the Materials Project"}], "energy_above_that_mixture_meV_per_atom": 97}, "notes_on_the_results": {"notes": ["No lower state came from starting with parallel spins."]}, "run_times": {"relaxation_and_ground_state": ["The learned potential PET-MAD, first guess at the structure, which DFT may not use (4 atoms): 15 s on 4 vCPUs (AMD EPYC).", "Our DFT code, r²SCAN single point, 4 runs (4 atoms): from 5 s (7×7×7 k-mesh, light settings) to 9 s (5×5×5 k-mesh, spin-polarised) on 4 vCPUs (Intel Xeon), summing to 30 s.", "Our DFT code, r²SCAN relaxation, 2 runs (4 atoms, 4 steps): 11 s (7×7×7 k-mesh) and 34 s (13×13×13 k-mesh) on 4 vCPUs (Intel Xeon).", "Our DFT code, r²SCAN single point with band energies (4 atoms, 432 k-points, bands at 96 k-points): 20 s on 4 vCPUs (Intel Xeon).", "Our DFT code, r²SCAN single point with density of states (4 atoms, 11×11×11 k-mesh): 17 s on 4 vCPUs (Intel Xeon).", "Our DFT code, r²SCAN+SOC single point with density of states (4 atoms, 11×11×11 k-mesh): 11 s on 16 vCPUs (Intel Xeon).", "Together these used 11 vCPU-minutes."]}}